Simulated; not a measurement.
{"formula": "MgV5O12", "space_group": "P1", "property": "orbital make-up of the electronic states", "method": {"name": "r²SCAN+U (U = 1 eV on V), with Löwdin's projections of the states", "program": "our DFT code", "known_error": "In our tests on eleven compounds of Cr to Ni, VASP's U, which acts on other orbitals than our DFT code's, gave the d states 1 to 9 points more of the valence edge, in one made the lowest empty state another band's, and moved the d states' centre up by up to 0.4 eV and the anion's p down by up to 0.6 in the five where those were compared, while another choice of orbitals often changes a share by 10 to 60% of itself."}, "notes": ["Our DFT code projects the states on free atoms' orbitals, made orthogonal by Löwdin's method, and our own script averages over energy, so counts and shares are approximate.", "A shell's centre is the mean energy of the middle 80% of its filled states, over all its element's atoms, and its marks are the means around their 10% and 90% points. Its count includes its share of the bonds, so a formally empty shell has one too.", "What a shell has below the lowest energy that is counted, as in the 2s bands of N, O and F, is left out, so its count can be short.", "Energies are from the valence-band top, and states are counted down to −12 eV. A shell may have gaps between its marks, so its centre is a mean and needn't be a level. Weight in a distant band can pull a mark far out, and the centre too.", "The U lowers the filled states of the shell that it acts on and raises the empty ones, so these figures depend on its size.", "The shares of the highest filled and the lowest empty state are means over any states that are degenerate with them. Those within 0.3 eV can differ, since a flatter band nearby can outweigh that state.", "The rest of the states lies in shells that aren't named, such as most elements' outer s, or in no orbital, as between the atoms. Most metals' empty p shells aren't projected on, so their neighbours' counts and shares take in part of that weight.", "The remaining notes are on the crystal's structure and ground state.", "In our tests on oxides, the gap in r²SCAN with a U missed measured ones by 0.5 eV on average, and was about as often too wide as too narrow.", "r²SCAN+U can choose the wrong magnetic order, or give one to a crystal that really has none."], "caution": "The crystal's structure or ground state is in some doubt; see the notes after the results.", "values": {"filled_shells": {"V 3d": {"electrons_per_atom": 2.9, "centre_eV": -4.86, "lower_mark_eV": -6.6, "upper_mark_eV": -0.6}, "O 2p": {"electrons_per_atom": 4.8, "centre_eV": -4.59, "lower_mark_eV": -6.4, "upper_mark_eV": -2.9}}, "shares_within_0.3_eV_of_the_valence_band_top_percent": {"V 3d": 79, "O 2p": 17, "the rest": 4}, "shares_within_0.3_eV_of_the_conduction_band_bottom_percent": {"V 3d": 78, "O 2p": 19, "the rest": 3}, "shares_of_the_highest_filled_state_percent": {"V 3d": 77, "O 2p": 19, "the rest": 4}, "shares_of_the_lowest_empty_state_percent": {"V 3d": 80, "O 2p": 18, "the rest": 2}, "other_spins_edge_below_the_valence_band_top_eV": 2.53, "other_spins_edge_above_the_conduction_band_bottom_eV": 0.19, "top_and_bottom_have_opposite_spins": false}, "structure": {"cell": {"a": 5.759, "b": 6.671, "c": 6.746, "alpha": 84.26, "beta": 74.37, "gamma": 75.23}, "sites": [["Mg", "1a", 0.0012, 0.0007, -0.0016], ["V", "1a", 0.4837, 0.8338, 0.1691], ["V", "1a", 0.4937, 0.3066, 0.2852], ["V", "1a", 0.5095, 0.705, 0.692], ["V", "1a", 0.9873, 0.1231, 0.4793], ["V", "1a", 0.9985, 0.5304, 0.8775], ["O", "1a", 0.0074, 0.3041, 0.9968], ["O", "1a", 0.1409, 0.9596, 0.2599], ["O", "1a", 0.2041, 0.2918, 0.4303], ["O", "1a", 0.3023, 0.541, 0.7409], ["O", "1a", 0.4032, 0.8793, 0.8807], ["O", "1a", 0.4739, 0.5433, 0.1648], ["O", "1a", 0.5274, 0.8135, 0.4586], ["O", "1a", 0.6072, 0.1014, 0.1226], ["O", "1a", 0.6912, 0.2736, 0.4476], ["O", "1a", 0.8071, 0.5593, 0.7059], ["O", "1a", 0.8736, 0.7256, 0.0451], ["O", "1a", 0.993, 0.9945, 0.7006]], "relaxed_in": "r²SCAN+U (U = 1 eV on V)", "starting_structure": "a calculated one from the Materials Project"}, "ground_state": {"method": "r²SCAN+U", "program": "our DFT code", "energy_above_hull_meV_per_atom": 39, "magnetic_order": "ferromagnetic", "kind_of_order_is_decided_in_this_method": false}, "notes_on_the_results": {"notes": ["The remaining notes are on the crystal's structure and ground state.", "The magnetic order is undecided, since the lowest states are too close to rank with confidence.", "The gap depends on the order: in r²SCAN+U and on the same k-points, another state, with opposed spins and no net moment, has a gap that is 0.06 eV wider.", "The electrons with a U may settle in several states, and this is the lowest that a search found in this cell."]}, "run_times": {"this_property": ["Our DFT code, r²SCAN+U single point with density of states (18 atoms, 150 k-points, 891-point k-mesh for the density of states, spin-polarised): 3.2 min on 16 vCPUs (AMD EPYC)."]}}